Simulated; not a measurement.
{"formula": "CaLaNi4Ge2", "space_group": "P-6m2", "property": "plasma frequency and Fermi velocity", "method": {"name": "r²SCAN", "program": "The DFT code and BoltzTraP2 26.3.1", "known_error": "In our tests on 28 metals, its plasma frequencies missed the measured ones by 13% in the median and were mostly too high, most of all in the magnets Fe and FeSn, at 1.7 and 2.6 times the measured."}, "notes": ["BoltzTraP2 interpolated the bands from 120 irreducible k-points. The sums over the Fermi surface are at 300 K, without spin–orbit coupling. The plasma frequency is Drude's, unscreened. All electrons are taken to have one mean free path λ, which isn't calculated. Correlations that make electrons heavier are left out."], "values": {"plasma_frequency_eV": 5.17, "rms_fermi_velocity_1e5_m_per_s": 5.75, "resistivity_times_mean_free_path_1e-16_ohm_m2": 11.2, "lowest_plasma_frequency_eV": 1.98, "highest_plasma_frequency_eV": 6.18, "resistivity_times_mean_free_path_along_best_axis_1e-16_ohm_m2": 8.0, "resistivity_times_mean_free_path_along_worst_axis_1e-16_ohm_m2": 53.0}, "structure": {"cell": {"a": 4.083, "c": 9.822}, "sites": [["Ca", "1a", 0, 0, 0], ["La", "1d", "1/3", "2/3", 0.5], ["Ni", "2g", 0, 0, 0.2899], ["Ni", "2h", "1/3", "2/3", 0.2076], ["Ge", "2i", "2/3", "1/3", 0.2445]], "relaxed_in": "r²SCAN", "starting_structure": "a calculated one from the Open Quantum Materials Database"}, "ground_state": {"method": "r²SCAN", "program": "dft", "energy_above_hull_meV_per_atom": 25, "magnetic_order": "none"}, "notes_on_the_results": {"notes": ["The plasma frequency is 6.18 eV in the ab plane and 1.98 along c, with a root mean square of 5.17. On their own k-mesh, these sums have 0.55 states per eV and atom at the Fermi level.", "The resistivity times λ is 8.00 × 10⁻¹⁶ Ω m² in the ab plane and 53.0 along c, with a harmonic mean of 11.2."]}, "run_times": {"this_property": ["r²SCAN single point with band energies, 2 runs (8 atoms, 400 k-points): 35 s (bands at 57 k-points) and 47 s (bands at 120 k-points) on 4 vCPUs (AMD EPYC).", "r²SCAN single point with band energies (8 atoms, 400 k-points, bands at 320 k-points): 22 s on 16 vCPUs (AMD EPYC).", "BoltzTraP2, band interpolation and Boltzmann transport, 2 runs (8 atoms, 5 bands): 8 s (57 irreducible k-points) and 8 s (120 irreducible k-points) on 4 vCPUs (AMD EPYC).", "Together these used 12 vCPU-minutes."]}}